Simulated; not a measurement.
{"formula": "ScMnSi", "space_group": "P-62m", "property": "magnetic ground state among collinear orders", "method": {"name": "r²SCAN", "program": "dft", "known_error": "On metals of V to Ni other than oxides and halides in our tests, it told rightly whether a magnet has a net moment or is an antiferromagnet in 82 of 96, made strong magnets' net moments 14% too large on average, and gave moments to 13 of 22 that have no magnetic order."}, "notes": ["The moments are spins alone, and a site's is that within a sphere whose radius is about 0.4 of its atom's shortest bond.", "A label such as Si2 counts that element's sites, in the structure's order.", "A real form can lie above another if it is made at high pressure or temperature. DFT can also misrank two forms, as r²SCAN puts rutile above anatase, and hcp Co above bcc.", "r²SCAN can give a metal moments that are too large, or that the real one lacks, and can choose the wrong order.", "r²SCAN's large moments on Mn made several metals' volumes over 5% too large in our tests."], "caution": "Some of these results are doubtful; see the notes after them.", "values": {"magnetic_order": "antiferromagnetic", "kind_of_order_is_decided_in_this_method": true, "net_moment_μB_per_formula_unit": 0.0, "site_moments_μB": {"Sc": [0.22, -0.22, 0.04, -0.04, 0.0], "Mn": [3.39, -3.39, 3.35, -3.35, 3.31, -3.31], "Si2": [0.07, -0.07, 0.0]}, "list_of_orders": [{"order": "the ground state's order (spins opposed in 2/3 of the Mn–Mn pairs at 2.77 Å, none at 3.87 Å and 1/3 at 4.46 Å)", "energy_meV_per_magnetic_atom": -58}, {"order": "spins opposed in 2/3 of the Mn–Mn pairs at 2.77 Å, none at 3.87 Å and 2/3 at 4.46 Å", "energy_meV_per_magnetic_atom": -30}, {"order": "spins opposed in none of the Mn–Mn pairs at 2.77 Å, all at 3.87 Å and 2/3 at 4.46 Å", "energy_meV_per_magnetic_atom": -3.0}, {"order": "parallel spins", "energy_meV_per_magnetic_atom": 0}]}, "structure": {"cell": {"a": 6.592, "c": 3.936}, "sites": [["Sc", "3f", 0.4218, 0, 0], ["Mn", "3g", 0.7608, 0, 0.5], ["Si", "1a", 0, 0, 0], ["Si", "2d", "1/3", "2/3", 0.5]], "relaxed_in": "r²SCAN", "starting_structure": "a calculated one from the Materials Project"}, "ground_state": {"method": "r²SCAN", "program": "dft", "energy_above_hull_meV_per_atom": 8}, "notes_on_the_results": {"notes": ["By their coarse meshes of k-points, the list's energies can be several meV off.", "The crystal lies 8 meV per atom above another structure of this formula, one built by analogy with a form of ScFeSi, in space group Pnma.", "Spins are opposed in 2/3 of the Mn–Mn pairs at 2.73 Å and in none at 3.94 Å. The spins form (100) layers 1.4 to 3.0 Å apart, three up and three down.", "This is the lowest state found from nine collinear starts. The list's distances and energies, per Mn, are from rougher runs with fewer k-points, on the structure relaxed from parallel spins. With the two compared states relaxed and with the full k-points, this state lies 71 meV per Mn below parallel spins. The list leaves out further states, from +17.1 up.", "By our own fit to the orders' energies, the couplings compete. So a non-collinear order, which this search leaves out, is likely to be lower.", "In its magnetic order, a distortion strains the crystal by up to 0.3% and shifts atoms by up to 0.02 Å, which is averaged out in the structure that is given."]}}